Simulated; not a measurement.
{"title": "NF₃ breaking its N–F bond, on bare Ta(110)", "sort": "an etchant's dissociation", "process": "chemical etching, by neutral molecules or atoms in a vacuum, with no ions, light or solvent", "equation": "the surface + NF₃(g) → 3 F (each on 3 Ta) + N (on 5 Ta)", "notation": "A star marks an atom that is bound to the rest of the solid, a dot a dangling bond, and (g) one molecule or atom in the gas.", "surface": "bare Ta(110).", "molecules": ["NF₃, nitrogen trifluoride"], "series": [{"series": "A molecule breaks one of its bonds on a bare surface (the surface: bare Ta(110))", "what_changes": "the etchant", "here": "NF₃"}, {"series": "A molecule breaks one of its bonds on a bare surface (the etchant: NF₃)", "what_changes": "the surface and its site", "here": "bare Ta(110)"}], "method": {"slab": "The slab was cut from the bulk crystal, with 4 atomic layers. The lowest 2 are held at the bulk's places. For this record DFT relaxed all but the 32 held atoms of the slab's 64 (Ta₆₄), in a periodic cell of 11.41 by 11.41 Å at 109° (1.23 nm²) that is 25 Å high.", "dft": "Plane-wave PAW DFT, with a cutoff of 570 eV (around which the plane waves fade out), a 3×3 mesh of k-points shifted from Γ by 0.5 and 0.5 of a step, Gaussian smearing of 0.2 eV and a dipole correction. Each gas is one molecule in a box, at the same cutoff. Structures were converged on r²SCAN+rVV10's own forces, to 0.03 eV/Å unless a doubt says otherwise, by our optimiser, in which a learned potential only chooses the next point. Each energy is then a single point with a search for lower electronic states, magnetic ones included. The values in rev-vdW-DF2 and RPBE are such single points on r²SCAN+rVV10's structures, and not those methods' own minima or saddles. RPBE has no dispersion term, so can put a state that dispersion binds, as it does a large adsorbed molecule, far too high.", "search": "Paths were searched with the potential PET-MAD (PET-MAD-S 1.6, learned from r²SCAN without spin), with D3(BJ) added. From 3 choices of reacting atoms it relaxed 129 poses with the bonds half made, tried to climb from 15 of them to saddles, and drove the bonds from 10 other starts, and found 13 paths, repeats included. The choices were of these sorts: with only F drawn to Ta; with F drawn to Ta and N to Ta. 2 of the lowest paths were then tried in DFT. The record gives one that runs downhill from the gas if there is one, and otherwise the lowest, preferring those without side reactions. A lower path, or another reaction altogether, may exist. Any barrier between the gas and the path's start wasn't searched for in DFT. Beside those counts, a second search from 22 new starts, with another learned potential, offered DFT no further path. The lowest product was sought from poses of the whole gas, and then by 1094 relaxations in another learned potential, with the fragments set down at random sites or as in like cases' products. DFT relaxed 5 of the forms that those searches gave. The times that are listed leave out those searches' runs on the potentials.", "zero_point_terms": "They are harmonic, from the vibrations of 5 atoms at and around the reacting bonds, with all the others held.", "warnings": "The optimiser's points go through the program's interface for dynamics, which can warn of a trajectory's energy whenever the search jumps to an unrelated structure. A real change of electronic state at a given structure shows against its single point, and is then listed as a doubt."}, "known_errors": ["This sort of step hasn't been checked against measurements. Where 17 saddles from the same search were set against experiments, mostly for small molecules on silicon and metals, r²SCAN+rVV10's energy from the gas was off by 0.38 eV on average (70% of their mean size), and too low in 16. In a related check of 14 measured bonds of H, O, Cl and I atoms to metals, r²SCAN+rVV10 overbound by a mean 12% (28% in the four with a halogen), where RPBE erred by 5%.", "In a random 44 steps with a whole barrier, a harder search from another seed moved that by a mean 0.04 eV (3%), and lowered no highest saddle by over 0.05 eV, but in two it found only a barrier 0.3 or 0.5 eV (5 or 48%) higher. Of eight with a partial or stray path, it lowered one by 1.05 eV (75% of those barriers' mean). Of 11 with no barrier, it gave a saddle in one. ", "Energies are electronic ones, extrapolated to no smearing, with no zero-point, thermal or entropy terms and no spin–orbit coupling. They hold for this slab and coverage, and the slab's size wasn't varied for this case."], "doubts": ["Some of these results are doubtful; see the notes after them."], "reacting_bonds": {"mechanism_searched": "One N–F bond parts. The halves were drawn towards open atoms of the surface, but are free to end anywhere, or to part further.", "site_and_mechanism": "with only F drawn to Ta", "bonds_to_break": ["F66–N65"], "pairs_that_the_search_drew_together": ["Ta49–F66"]}, "outcome": "No barrier was found along this path. DFT followed it downhill to the reacted state. It starts 0.35 eV below the reactants apart, with the gas's nearest atom 2.4 Å from one of the surface's. That took a rough scan of the bonds' lengths out of a shallow minimum, which rose by no more than 0.04 eV. The lowest product found with the same fragments as the path's end is another form of 3 F (each on 3 Ta) + N (on 5 Ta). A separate search gave no usable product with just one of the gas's bonds parted.", "values": [{"quantity": "barrier from the path's start to its end", "definition": "No saddle was found, in r²SCAN+rVV10. The other methods didn't test that.", "eV": {"r²SCAN+rVV10": 0.0}}, {"quantity": "adsorption energy", "definition": "The energy of the path's start less that of the reactants apart. It's negative where the gas binds, before it reacts. Only places near the reacting sites were searched.", "eV": {"r²SCAN+rVV10": -0.35, "rev-vdW-DF2": -0.22, "RPBE": 0.29}, "agreement": "The slab's 2 methods with dispersion agree on the sign, and span 0.13 eV, or 37% of r²SCAN+rVV10's value. RPBE, without dispersion, has the opposite sign to r²SCAN+rVV10.", "zero_point_term_to_add_eV": {"r²SCAN+rVV10": -0.01}}, {"quantity": "reaction energy", "definition": "The energy of the path's end less that of the reactants apart. It's negative where the step releases energy. The product is the minimum in which this path ends, and may not be the lowest.", "eV": {"r²SCAN+rVV10": -16.28, "rev-vdW-DF2": -14.8, "RPBE": -13.35}, "agreement": "The slab's 2 methods with dispersion agree on the sign, and span 1.48 eV, or 9% of r²SCAN+rVV10's value. RPBE, without dispersion, has the same sign as r²SCAN+rVV10.", "zero_point_term_to_add_eV": {"r²SCAN+rVV10": -0.03}}, {"quantity": "reaction energy to the lowest product found", "definition": "The energy of splitting into the same fragments, to the lowest product of a separate search over sites and conformers, which a learned potential proposed and DFT relaxed. No path to that product was calculated. This case's series take this value. In it N65 is bonded to Ta61, Ta50, Ta49, Ta62 and Ta34; F66 is bonded to Ta56, Ta60 and Ta55; F67 is bonded to Ta53, Ta58 and Ta54; F68 is bonded to Ta57, Ta53 and Ta56. The lowest product also has Ta50–Ta61 parted, which its energy includes.", "eV": {"r²SCAN+rVV10": -16.77, "rev-vdW-DF2": -15.18, "RPBE": -13.75}, "agreement": "The slab's 2 methods with dispersion agree on the sign, and span 1.59 eV, or 9% of r²SCAN+rVV10's value. RPBE, without dispersion, has the same sign as r²SCAN+rVV10."}], "states": {"about": "All of these are r²SCAN+rVV10's, unless a key names another method. An atom's number is its place in the cell, and a bonded neighbour is any atom within about 1.3 times the sum of the covalent radii, which at a saddle can be a mere contact. Energies count from the surface before the step, with any arriving gas far away. Where a molecule has no bound empty level, its LUMO is a state of its box. A d band's centre is taken from 10 eV below the Fermi level to 5 eV above. The dipole is the whole cell's, and is positive where its positive end is on top.", "in_order": [{"state": "the surface before the step", "is": "a minimum", "bonded_neighbours_Å": {"Ta49": "10 Ta at 2.78 to 3.29"}, "bader_charges_e": {"Ta49": -0.13}, "work_function_eV": 4.98, "d_band_centres_from_the_fermi_level_eV": {"Ta49": 0.65}, "dipole_e_Å": 0.04}, {"state": "the arriving gas", "is": "a molecule of NF₃", "lengths_Å": {"F66–N65": 1.38}, "bonded_neighbours_Å": {"N65": "F67 1.38, F68 1.38, F66 1.38", "F66": "N65 1.38"}, "bader_charges_e": {"N65": 0.88, "F66": -0.29}, "homo_lumo_gap_eV": {"r²SCAN+rVV10": 8.08}}, {"state": "the path's start", "is": "a minimum", "energy_eV": -0.35, "lengths_Å": {"F66–N65": 1.38, "Ta49–F66": 3.95}, "bonded_neighbours_Å": {"Ta49": "10 Ta at 2.77 to 3.31", "N65": "F66 1.38, F67 1.40, F68 1.40, Ta50 2.39", "F66": "N65 1.38"}, "bader_charges_e": {"Ta49": -0.13, "N65": 0.68, "F66": -0.28, "sum over the atoms from the gas": -0.2}, "work_function_eV": 4.74, "dipole_e_Å": 0.2, "other_bonds_since_the_reactants": "Ta50–N65 formed"}, {"state": "the path's end", "is": "a minimum", "energy_eV": -16.28, "lengths_Å": {"F66–N65": 3.92, "Ta49–F66": 2.1}, "bonded_neighbours_Å": {"Ta49": "F66 2.10, N65 2.11, 10 Ta at 2.79 to 3.44", "N65": "Ta61 2.01, Ta50 2.03, Ta49 2.11, Ta62 2.23, Ta34 2.41", "F66": "Ta49 2.10, Ta53 2.26, Ta52 2.34"}, "bader_charges_e": {"Ta49": 0.6, "N65": -1.73, "F66": -0.8, "sum over the atoms from the gas": -4.11}, "work_function_eV": 4.71, "dipole_e_Å": 0.22, "other_bonds_since_the_reactants": "Ta34–N65, Ta49–N65, Ta50–N65, Ta50–F68, Ta51–F68, Ta52–F66, Ta53–F66, Ta53–F67 and 5 more formed, and Ta50–Ta61, N65–F67 and N65–F68 parted"}]}, "structures": {"about": "Positions in Å of the reacting groups and the atoms that hold them, with the vacuum along +z. The minima and saddles are r²SCAN+rVV10's. The slab is periodic in its plane, so two bonded atoms may be printed a cell apart.", "the path's start": "Ta34 1.91 6.72 10.66; Ta49 3.80 5.37 12.88; Ta50 2.87 8.05 13.01; Ta51 1.89 10.78 12.88; Ta52 4.76 2.69 12.89; Ta53 6.66 5.37 12.89; Ta54 5.71 8.07 12.88; Ta58 -2.85 8.07 12.89; Ta61 0.96 5.37 12.87; Ta62 -0.03 8.08 12.89; N65 2.55 8.27 15.37; F66 3.47 7.59 16.14; F67 2.61 9.55 15.93; F68 1.34 7.82 15.91", "the path's end": "Ta34 1.88 6.74 10.72; Ta49 3.59 5.54 12.94; Ta50 3.02 8.40 12.98; Ta51 1.85 10.90 12.95; Ta52 4.76 2.73 12.92; Ta53 6.73 5.31 12.91; Ta54 5.75 8.18 12.91; Ta58 -2.80 8.07 12.95; Ta61 0.72 5.09 12.96; Ta62 0.04 8.00 12.92; N65 1.86 6.74 13.13; F66 5.01 4.66 14.21; F67 6.89 7.04 14.31; F68 1.38 9.19 14.32"}, "notes_on_the_results": {"doubts": ["By the path's end, N65–F67 and N65–F68 parted too. The search didn't ask for that, and the energies include it."]}, "run_times": ["search for the step's paths with the learned potential PET-MAD and D3(BJ) (68 atoms): 2,101 s on 16 vCPUs (AMD EPYC).", "starts for a second search with the learned potential PET-MAD and D3(BJ) (68 atoms): 178 s on 8 vCPUs (AMD EPYC).", "searches for saddles and their ends with a learned potential, and not DFT (68 atoms): 46 s on one shared H100.", "r²SCAN+rVV10 relaxation, with the learned potential PET-MAD choosing the steps, 7 runs (64 to 68 atoms): 376 to 5,350 s each on 16 vCPUs (AMD EPYC, AMD EPYC 9755, Intel Xeon 6975P-C).", "r²SCAN+rVV10 single point, with a search for lower electronic states, 9 runs (64 to 68 atoms): 1,648 to 7,701 s each on 16 vCPUs (AMD EPYC, AMD EPYC 9755, Intel Xeon, Intel Xeon 6975P-C).", "r²SCAN+rVV10 relaxation of a molecule in the DFT code, with the learned potential PET-MAD choosing the steps (4 atoms): 17 s on 8 vCPUs (AMD EPYC).", "r²SCAN+rVV10 single point of a molecule in the DFT code, with a search for lower electronic states (4 atoms): 14 s on 8 vCPUs (AMD EPYC).", "r²SCAN+rVV10 search for saddles and their ends in the DFT code, with the learned potential PET-MAD choosing the steps (68 atoms): 54,089 s on 16 vCPUs (Intel Xeon 6975P-C).", "rev-vdW-DF2 single point, with a search for lower electronic states, 2 runs (64 to 68 atoms): 1,029 to 1,199 s each on 16 vCPUs (AMD EPYC, Intel Xeon 6975P-C).", "RPBE single point, with a search for lower electronic states, 2 runs (64 to 68 atoms): 2,393 to 2,925 s each on 16 vCPUs (Intel Xeon, Intel Xeon Platinum 8259CL).", "rev-vdW-DF2 single point of a molecule in the DFT code, with a search for lower electronic states (4 atoms): 11 s on 8 vCPUs (AMD EPYC).", "RPBE single point of a molecule in the DFT code, with a search for lower electronic states (4 atoms): 6 s on 8 vCPUs (AMD EPYC).", "rev-vdW-DF2 single points on 2 structures in the DFT code, with a search for lower electronic states (68 atoms): 2,767 s on 16 vCPUs (Intel Xeon 6975P-C).", "RPBE single points on 2 structures in the DFT code, with a search for lower electronic states (68 atoms): 4,264 s on 16 vCPUs (Intel Xeon Platinum 8488C).", "r²SCAN+rVV10 force constants by finite differences in the DFT code, 3 runs (64 to 68 atoms): 455 to 3,923 s each on 16 vCPUs (AMD EPYC, Intel Xeon 6975P-C).", "r²SCAN+rVV10 force constants by finite differences in the DFT code (4 atoms): 47 s on 8 vCPUs (AMD EPYC)."]}